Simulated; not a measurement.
{"formula": "Ho3Ni6Si2", "space_group": "Im-3m", "property": "phonon-limited electrical resistivity", "method": {"name": "An attempt at harmonic phonons and their coupling to the electrons by linear response in r²SCAN, without spin–orbit coupling, and then at the Boltzmann equation, whose result our own script scales to the converged plasma energy", "program": "our DFT code"}, "notes": ["Our DFT code relaxed the crystal again in r²SCAN, where its volume is the same. Linear response gave its harmonic phonons and their coupling to the electrons, on a mesh that stands for a supercell 15 Å wide. The electrons' smearing of 0.4 eV, with which the phonons were calculated, can hide a weak charge-density wave. For the sums over the Fermi surface, the phonons and their coupling were interpolated onto a much denser mesh.", "The 4f moments of Ho, which would scatter the carriers too, are left out.", "The remaining notes are on the crystal's structure and ground state.", "Ho is calculated as trivalent, with its 4f electrons held in the core, so their moment and levels are left out. Its PAW file is pslibrary's, regenerated with an added f projector that was set by agreement with VASP."], "caution": "Some of these results are doubtful; see the notes after them.", "structure": {"cell": {"a": 8.674}, "sites": [["Ho", "12e", 0.2873, 0, 0], ["Ni", "24h", 0, 0.3302, 0.3302], ["Si", "8c", 0.25, 0.25, 0.25]], "relaxed_in": "r²SCAN", "starting_structure": "a calculated one from the Materials Project"}, "values": {"resistivity_300K_microohm_cm": null}, "ground_state": {"method": "r²SCAN", "program": "our DFT code", "energy_above_hull_meV_per_atom": 0, "magnetic_order_without_4f_moments": "none"}, "notes_on_the_results": {"notes": ["No value is given. It is a semimetal or a poor metal, with a plasma energy of 1.2 eV in r²SCAN, whose few carriers depend too much on the functional and the mesh.", "The run's numbers follow all the same. They may be far off.", "By the Boltzmann equation, phonons give a perfect crystal 79.7 μΩ cm at 300 K.", "Carriers, in r²SCAN: a plasma energy of 1.24 eV, 0.17 states per eV per atom at the Fermi level, and a root mean square speed of 0.22 × 10⁶ m/s. The density of states is averaged over much less than 0.1 eV, and a mean over that range differs from it.", "Scattering: λ = 0.10, and λ_tr = 0.11 with each collision counted by how much it turns the current. Half of λ_tr comes from phonons under 18.2 meV. The lifetime, by Drude's formula, is 40.2 fs.", "In μΩ cm, the resistivity is 1207 λ_tr over the square of the plasma energy in eV, times 0.95 for how fully 300 K excites the phonons, and times 0.97 for the rest: the current favours the states that scatter least, and the bands change within kT of the Fermi level. With only the temperature and the phonons' excitation changed, as in Ziman's formula, it rises by 0.366% per K at 300 K, and falls to 11.8 μΩ cm at 77 K, where that formula errs high. Half of the resistivity at 77 K comes from phonons under 14.7 meV.", "The mean free path, weighted by the current, is 9.49 nm. A square wire 8 nm wide along an edge of the cubic cell would have 152 μΩ cm, if its walls scatter every electron diffusely. Wires in other directions may differ: in our two tests on cubic metals, they gave up to 7% more in NiAl, and about twice as much in ReO₃.", "By Drude's formula, the resistivity is scaled from the plasma energy on the Fermi surface's mesh to the converged one. The mean free path isn't scaled, and its change with the mesh isn't given. With an eighth of the points on the mesh for the Fermi surface, the resistivity comes out 2% lower, and the wire's differs by 1%. The density of states on the mesh for the Fermi surface is 6% below the converged one, so λ is probably about as much too low. The figure that is given for the states at the Fermi level is the converged one, and not the mesh's. The phonons' own mesh wasn't refined."], "on_the_method": {"known_error": "In our tests it gave 0.35 to 1.6 times the measured resistivities of 37 compounds, and typically 0.85 times, but no crystal in those tests has 4f moments. Those runs had passed the checks that this one failed."}}, "run_times": {"this_property": ["Our DFT code, r²SCAN single point, 2 runs (22 atoms): 16 s (3×3×3 k-mesh) and 64 s (7×7×7 k-mesh) on 4 vCPUs (Intel Xeon).", "Our DFT code, r²SCAN relaxation (22 atoms, 5×5×5 k-mesh, 3 steps): 12 s on 16 vCPUs (Intel Xeon).", "Our DFT code, r²SCAN DFPT electron–phonon coupling with its ground state, Boltzmann resistivity and Eliashberg equations (22 atoms, 4×4×4 k-mesh, 2×2×2 q-mesh, 12×12×12 fine k- and q-mesh): 35 min on 60 vCPUs (Intel Xeon).", "Together these used 35 vCPU-hours."]}}